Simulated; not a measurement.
{"formula": "GaP", "space_group": "F-43m", "property": "point defect", "of": {"defect": "Ni on Ga's site"}, "method": {"name": "r²SCAN supercell at one k-point, searched from several starting structures in PBEsol, corrected for its size, and set against HSE06's band edges, with the energies of the states that are stable or nearly so from a larger supercell of 128 atoms", "program": "VASP 6.6.1, with our DFT code for the band edges and the permittivity, and pydefect 0.10.1 for the correction", "known_error": "Twenty-nine levels of Ti to Cu, nearly all in tetrahedral semiconductors, were 0.2 eV from measured ones on average, but both in gaps of over 3.5 eV were 0.8 too high; formation energies were 0.5 eV off for Schottky and Frenkel pairs, nearly all in halides, and a like calculation of neutral oxygen vacancies was 0.8 eV off; those tests had no larger supercell."}, "notes": ["The remaining notes are on the crystal's structure and ground state.", "The gap in r²SCAN is typically 20 to 30% too narrow, by our tests."], "caution": "Some of these results are doubtful; see the notes after them.", "structure": {"cell": {"a": 5.452}, "sites": [["Ga", "4a", 0, 0, 0], ["P", "4c", 0.25, 0.25, 0.25]], "relaxed_in": "r²SCAN", "starting_structure": "a measured one from the Crystallography Open Database"}, "values": {"host_band_gap_eV": 2.27, "stable_charges": [0, -1, -2, -3], "further_charges_may_be_stable": true, "transition_levels": [{"charges": "0/-1", "above_valence_band_eV": 0.67, "below_conduction_band_eV": 1.6}, {"charges": "-1/-2", "above_valence_band_eV": 1.62, "below_conduction_band_eV": 0.64}, {"charges": "-2/-3", "above_valence_band_eV": 2.25, "below_conduction_band_eV": 0.02}], "formation_energy_with_fermi_level_at_valence_band_top_eV": {"0": 1.67, "-1": 2.33, "-2": 3.96, "-3": 6.2}, "formation_energy_with_fermi_level_in_mid_gap_eV": 1.2, "growth_for_these_energies": {"favours_the_defect": "most", "chemical_potentials_from_elements_at_0_K_eV": {"Ni": -0.66, "Ga": -0.74}, "in_equilibrium_with": ["solid Ni₅P₄ from the Materials Project", "solid NiP₂ from the Materials Project"]}, "unpaired_electrons": {"0": 3, "-1": 2, "-2": 1, "-3": 0}, "capture_of_a_carrier": {"charge_before": 0, "captures": "electron", "zero_phonon_line_eV": 1.6, "relaxation_energy_eV": 0.22, "mean_phonon_energy_meV": 28, "huang_rhys_factor": 7.7, "classical_barrier_to_nonradiative_capture_eV": 2.19, "emission_peak_if_radiative_eV": 1.38, "emission_width_at_300_K_eV": 0.26}}, "measured": ["Measured on GaP (F-43m): defect level above the valence band 0.51 eV (for Ni, first acceptor, substitutional, DLTS).", "Measured on GaP (F-43m): defect level above the valence band 1.55 eV (for Ni, double acceptor (2-/-), substitutional on cation site).", "Measured on GaP (F-43m): defect level above the valence band 1.55 eV (for Ni, double acceptor (-/=)).", "Measured on GaP (F-43m): defect level below the conduction band 0.82 eV (for Ni, acceptor, one of two levels).", "Measured on GaP (F-43m): defect level below the conduction band 0.82 eV (for Ni, second acceptor, substitutional, DLTS and transient capacitance)."], "ground_state": {"method": "r²SCAN", "program": "our DFT code", "energy_above_hull_meV_per_atom": 0, "magnetic_order": "none"}, "notes_on_the_results": {"notes": ["Charges from +1 to −3 were calculated, in a supercell of 54 atoms whose images lie 11.6 Å apart. There, at one mean-value k-point, away from Γ, VASP relaxed 20 defect structures with PBEsol, and then, with r²SCAN, the best at each charge that the defect held. A relaxation stops, often at its first step in the second functional, once it is predicted to gain under 4 meV more in the first or 8 meV in the second, and that gain is counted. One that runs out of steps may have up to 50 meV left. The size correction (after Kumagai and Oba) uses a static permittivity of 11.4.", "Aligned by the mean electrostatic potential, HSE06's valence-band top lies 0.25 eV below r²SCAN's, and its conduction-band bottom 0.16 eV above r²SCAN's, whose gap is 1.85 eV with the supercell's settings. Unless it is said below, a deep level stays put while those edges move, so its depth changes by that edge's shift.", "With r²SCAN, VASP also relaxed the states that are stable or nearly so in a larger supercell, of 128 atoms whose images lie 15.4 Å apart, and corrected them likewise. That changed their energies by +0.11 eV at +1, −0.02 eV at 0, +0.07 eV at −1, +0.08 eV at −2 and +0.05 eV at −3. The results include those changes, while the structures, the relaxation that follows a capture and any other state's energy are the first cell's. Counting from the valence-band top, the first cell alone gave (+1/0) at 0.18 eV; (0/−1) at 0.58 eV; (−1/−2) at 1.60 eV. Not all of that is settled. A still larger cell might move (+1/0) by up to as much again, either way.", "At a charge of −1, with two unpaired electrons and 69% of the atoms' spin on one Ni, it has 4 P at 2.23 to 2.26 Å, where Ga had 4 P at 2.36 Å. At a charge of −2, with one unpaired electron and 73% of the atoms' spin on one Ni, it has 4 P at 2.21 Å, where Ga had 4 P at 2.36 Å. At a charge of 0, with three unpaired electrons and 58% of the atoms' spin on one Ni, it has 4 P at 2.26 Å, where Ga had 4 P at 2.36 Å. At a charge of +1, it has 4 P at 2.18 to 2.25 Å, where Ga had 4 P at 2.36 Å. At a charge of −3, it has 4 P at 2.16 Å, where Ga had 4 P at 2.36 Å.", "At a charge of 0 the defect can capture an electron from the conduction-band bottom, which frees 1.60 eV. The atoms then move, by 2.1 amu^½ Å in mass-weighted distance, and give 0.22 eV to phonons, so the emission peaks at 1.38 eV. Of that relaxation, 0.03 eV is the correction for the cell's size, mostly for the ions' polarisation beyond it. The motion and its forces are only those within the cell. By the forces that set off that motion, the phonons' mean energy is 28 meV, and so the Huang–Rhys factor is 7.7. That makes the band 0.19 eV wide at half its height in the cold, and 0.26 eV at 300 K. The two states' parabolas cross 2.2 eV up, which is the classical barrier to capture without light. Any error in HSE06's gap passes into these energies. Stiff modes rule the phonons' mean energy, so the Huang–Rhys factor is a lower bound. This isn't the light of a transition within Ni's own d or f shells, which wasn't calculated. In our tests in GaN, this method's emission peaks were 0.15 to 0.9 eV too low.", "Where Ni has a partly filled d or f shell, its levels are less sure, since r²SCAN misplaces such a shell. That near the conduction-band bottom, and at so high a charge, (−2/−3) may not lie in the gap at all, given the error of the correction for the cell's size.", "The energy at a charge of +1 turns on whether one of its orbitals shifts with a band edge from r²SCAN to HSE06, so neither that nor its levels are settled. Whether a charge more positive than 0 is stable isn't known, since that turns on an energy that this method can't give.", "These numbers aren't settled, and are only for information. With the Fermi level at the valence-band top, the formation energy came out at 1.62 eV at a charge of +1. Counted from the valence-band top, the runs put the level (+1/0) at 0.05 eV.", "With the Fermi level less than 0.29 eV below the conduction-band bottom its energy is below zero, so it would form until it had pushed the Fermi level back.", "The level (−2/−3) lies inside r²SCAN's own conduction band, and would leave the gap if it moved with that edge to HSE06's. Only the nearest neighbours are listed, so longer bonds may be left out."]}, "run_times": {"this_property": ["Our DFT code, r²SCAN single point (2 atoms, 6×6×6 k-mesh): 5 s on 4 vCPUs (Intel Xeon).", "Our DFT code, HSE06 single point with band energies (2 atoms, 6×6×6 k-mesh, bands at 2 k-points): 8 s on 16 vCPUs (AMD EPYC).", "Our DFT code, r²SCAN single point with band energies (2 atoms, 432 k-points, bands at 4 k-points): 2 s on 4 vCPUs (AMD EPYC 9R45).", "Our DFT code, r²SCAN DFPT Γ-point phonons, permittivity and Born charges with their ground state (2 atoms, 7×7×7 k-mesh, 12×12×12 k-mesh for the density and further k-points of its own for the field's response): 9 s on 4 vCPUs (Intel Xeon 6975P-C).", "pydefect, finite-size charge corrections, 28 runs: 2 to 3 s each on 4 vCPUs (AMD EPYC), summing to 65 s.", "Its runs, timed or not, include those on the perfect crystal, and any on an element, but not those behind its hull of competing phases."]}}